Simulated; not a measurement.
{"formula": "Sr2Ca", "space_group": "Cmcm", "property": "magnetic ground state among collinear orders", "method": {"name": "r²SCAN", "program": "dft", "known_error": "On metals with no moment on V to Ni or in an f shell in our tests, it told rightly whether a magnet has a net moment or is an antiferromagnet in 4 of 7, gave moments to 7 of 18 that have no magnetic order, and made weak magnets' moments several times too large. Its competing phases and elements may have used any of our builds. Put on one zero, their energies agreed within 0.13 meV per atom in nine of ten, but about one magnetic run in fifty ended in another state."}, "notes": ["The moments are spins alone, and a site's is that within a sphere whose radius is about 0.4 of its atom's shortest bond.", "A label such as Sr1 counts that element's sites, in the structure's order.", "The polarisation is averaged over about 0.1 eV, and is negative since it favours the spin of the negative moments."], "caution": "Some of these results are doubtful; see the notes after them.", "structure": {"cell": {"a": 4.187, "b": 21.771, "c": 6.807}, "sites": [["Sr", "4c", 0, 0.0572, 0.25], ["Sr", "4c", 0, 0.3845, 0.25], ["Ca", "4c", 0, 0.7232, 0.25]], "relaxed_in": "r²SCAN", "starting_structure": "a calculated one from the Alexandria database"}, "values": {"magnetic_order": "ferrimagnetic", "kind_of_order_is_decided_in_this_method": true, "net_moment_μB_per_formula_unit": 0.01, "magnetisation_T": 0.001, "site_moments_μB": {"Sr1": 0.04, "Ca": 0.05}, "spin_polarisation_at_fermi_level_percent": -42, "list_of_orders": [{"order": "weak moments", "energy_meV_per_magnetic_atom": 0}, {"order": "no moments", "energy_meV_per_magnetic_atom": 40}]}, "ground_state": {"method": "r²SCAN", "program": "dft", "energy_above_hull_meV_per_atom": 0}, "notes_on_the_results": {"notes": ["By their coarse meshes of k-points, the list's energies can be several meV off.", "The sites' moments are largely cancelled by an opposed spin that is spread over the other atoms and between them. DFT often gives a metal weak moments that the real one lacks, so this one's may not be real.", "This is the lowest state found from seven collinear starts. The list's distances and energies, per Sr or Ca atom, are from rougher runs with fewer k-points, on the structure relaxed from parallel spins. With the two compared states relaxed and with the full k-points, the best other state whose large spins aren't parallel, which has no moments, lies 40 meV per Sr or Ca atom higher."]}}